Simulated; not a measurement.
{"formula": "Pd7P3", "space_group": "R-3", "property": "orbital make-up of the electronic states", "method": {"name": "r²SCAN, with Löwdin's projections of the states", "program": "our DFT code", "known_error": "In our tests on 61 crystals, our DFT code and VASP agreed within 0.05 eV on a centre and 1 point on a share nine times in ten, but another choice of orbitals often changes a share by 10 to 60% of itself, and typically moves a centre by 0.1 eV, or by 0.3 for an early metal's d and 0.7 for a metal's p."}, "notes": ["Our DFT code projects the states on free atoms' orbitals, made orthogonal by Löwdin's method, and our own script averages over energy, so counts and shares are approximate.", "A shell's centre is the mean energy of the middle 80% of its filled states, over all its element's atoms, and its marks are the means around their 10% and 90% points. Its count includes its share of the bonds, so a formally empty shell has one too.", "Energies are from the Fermi level, and states are counted down to −12 eV, or −17 for P 3p. A shell may have gaps between its marks, so its centre is a mean and needn't be a level. Weight in a distant band can pull a mark far out, and the centre too.", "Densities of states are of both spins, and are converged to about 5%, except beside narrow peaks and in dips. Those at the Fermi level are averaged over about 0.1 eV, so beside a steep edge they take in its tail.", "The rest of the states lies in shells that aren't named, such as most elements' outer s, or in no orbital, as between the atoms. Most metals' empty p shells aren't projected on, so their neighbours' counts and shares take in part of that weight."], "structure": {"cell": {"a": 11.984, "c": 7.126}, "sites": [["Pd", "6c", 0, 0, 0.1989], ["Pd", "18f", 0.0307, 0.2364, 0.3818], ["Pd", "18f", 0.072, 0.5736, 0.6516], ["P", "18f", 0.0089, 0.1931, 0.7177]], "relaxed_in": "r²SCAN", "starting_structure": "a calculated one from the Materials Project"}, "values": {"filled_shells": {"Pd 4d": {"electrons_per_atom": 9.1, "centre_eV": -3.51, "lower_mark_eV": -5.9, "upper_mark_eV": -1.6}, "P 3p": {"electrons_per_atom": 3.5, "centre_eV": -5.32, "lower_mark_eV": -7.2, "upper_mark_eV": -0.9}}, "states_at_the_fermi_level_per_eV_per_atom": 0.35, "mean_states_per_eV_per_atom_in_ranges_from_the_fermi_level": {"−1.5 to 0 eV": 0.47, "−0.3 to 0 eV": 0.42, "0 to 0.3 eV": 0.25, "0 to 1.5 eV": 0.37}, "shares_at_the_fermi_level_percent": {"Pd 4d": 50, "P 3p": 34, "the rest": 15}, "states_at_the_fermi_level_per_eV_per_atom_of_its_element": {"Pd 4d": 0.25, "P 3p": 0.4}}, "ground_state": {"method": "r²SCAN", "program": "our DFT code", "energy_above_hull_meV_per_atom": 5, "magnetic_order": "none"}, "notes_on_the_results": {"notes": ["Within 1.5 eV of the Fermi level the density of states, per eV and atom and averaged over about 0.1 eV, is highest (0.71) at the lower end of that range. Within 1.5 eV of the Fermi level it is lowest (0.22) at +0.25 eV.", "The remaining notes are on the crystal's structure and ground state.", "The crystal's relaxation began in space group R3 with 20 atoms in the primitive cell, and ended within 0.03 Å of the higher symmetry of space group R-3."]}, "run_times": {"this_property": ["Our DFT code, r²SCAN single point with density of states (20 atoms, 6×6×6 k-mesh, 11×11×11 k-mesh for the density of states): 2.3 min on 16 vCPUs (AMD EPYC)."]}}